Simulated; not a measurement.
{"formula": "K2AgMgF6", "space_group": "P4/mmm", "property": "relaxed structure and formation energy", "method": {"name": "r²SCAN", "program": "dft", "known_error": "On oxides and halides in our tests, it missed measured formation enthalpies by 0.07 eV per atom and volumes by 1% on average. Its competing phases and elements may have used any of our builds. Put on one zero, their energies agreed within 0.13 meV per atom in nine of ten, but about one magnetic run in fifty ended in another state."}, "notes": ["A learned potential took the relaxation's first steps, and DFT finished it. No distortion of lower symmetry was looked for, except any that an order of spins or orbitals brings, so the crystal may be unstable against one.", "The hull is built from a list of measured and predicted phases of these elements, in the same method. Most of those were relaxed by a learned potential and then loosely by DFT, which in a few left the potential's cell as it was.", "In our tests the cohesive energies of 22 transition metals missed by 0.4 eV per atom on average, and a compound carries its elements' errors in proportion.", "A label such as F1 counts that element's sites, in the structure's order.", "The formation energy is relative to bcc K, fcc Ag, hcp Mg and F₂ molecules.", "Our list of phases has no other structure of this formula, so none was compared.", "Its gap is called direct or indirect in the zone of the magnetic cell, which is twice as large as the crystal's primitive cell and folds its bands.", "r²SCAN can choose the wrong magnetic order, or give one to a crystal that really has none."], "caution": "Some of these results are doubtful; see the notes after them.", "structure": {"cell": {"a": 4.104, "c": 8.66}, "sites": [["K", "2g", 0, 0, 0.2718], ["Ag", "1c", 0.5, 0.5, 0], ["Mg", "1d", 0.5, 0.5, 0.5], ["F", "2e", 0, 0.5, 0.5], ["F", "2f", 0, 0.5, 0], ["F", "2h", 0.5, 0.5, 0.2754]], "relaxed_in": "r²SCAN", "before_relaxation": {"source": "a calculated one, made by putting other elements into a structure from the Materials Project or the Crystallography Open Database and relaxing it with the learned potential PET-OMat", "space_group": "P4/mmm", "cell": {"a": 4.173, "c": 8.794}, "sites": [["K", "2g", 0, 0, 0.271], ["Ag", "1c", 0.5, 0.5, 0], ["Mg", "1d", 0.5, 0.5, 0.5], ["F", "2e", 0, 0.5, 0.5], ["F", "2f", 0, 0.5, 0], ["F", "2h", 0.5, 0.5, 0.275]]}}, "values": {"formation_energy_eV_per_atom": -2.782, "energy_above_hull_meV_per_atom": 29, "cohesive_energy_eV_per_atom": 3.94, "band_gap_eV": 0.27, "gap_is_direct": false, "least_direct_gap_eV": 0.39, "density_g_per_cm3": 3.69, "volume_Å3_per_atom": 14.58, "magnetic_order": "antiferromagnetic", "kind_of_order_is_decided_in_this_method": true, "net_moment_μB_per_formula_unit": 0.0, "dimensions_of_bonding": 3, "is_polar": false, "nearest_neighbours_Å": {"Mg–F": 1.95, "Ag–F": 2.05, "K–F": 2.85}, "neighbours": {"K": "12 F (4 at 2.85, 4 at 2.90 and 4 at 3.12 Å) [KF₁₂ cuboctahedron]", "Ag": "6 F (4 at 2.05 and 2 at 2.38 Å) [AgF₆ octahedron, uneven bonds]", "Mg": "6 F (2 at 1.95 and 4 at 2.05 Å) [MgF₆ octahedron]", "F1": "2 Mg at 2.05 Å (180° apart) and 4 K at 2.85 Å", "F2": "2 Ag at 2.05 Å (180° apart) and 4 K at 3.12 Å", "F3": "1 Mg at 1.95 Å, 1 Ag at 2.38 Å and 4 K at 2.90 Å"}, "shortest_distances_of_other_pairs_Å": {"K–Mg": 3.51, "K–Ag": 3.74, "K–K": 3.95}, "lowest_mixture_of_other_formulas": [{"formula": "KAgF3", "space_group": "Pnma", "share_of_atoms": 0.5, "formation_energy_eV_per_atom": -2.045, "structure_is_from": "the Materials Project"}, {"formula": "KMgF3", "space_group": "Pm-3m", "share_of_atoms": 0.5, "formation_energy_eV_per_atom": -3.577, "structure_is_from": "the Materials Project"}], "energy_above_that_mixture_meV_per_atom": 29}, "notes_on_the_results": {"notes": ["Through its 6 F, Ag shares corners with 4 Ag (Ag–F–Ag 180°) and 2 Mg. Through its 6 F, Mg shares corners with 2 Ag and 4 Mg (Mg–F–Mg 180°). That count leaves out K.", "In r²SCAN, a gap as narrow as this crystal's is often half the real one, or less."]}, "run_times": {"relaxation_and_ground_state": ["The learned potential PET-MAD, first guess at the structure, which DFT may not use (10 atoms): 16 s on 4 vCPUs (AMD EPYC).", "r²SCAN single point, 10 runs: from 8 s (10 atoms, 196 k-points, light settings) to 27 s (20 atoms, 98 k-points, spin-polarised, light settings) on 4 vCPUs (Intel Xeon), summing to 2.9 min.", "r²SCAN single point, 3 runs (20 atoms, spin-polarised): from 15 s (96 k-points, light settings) to 23 s (288 k-points) on 16 vCPUs (Intel Xeon), summing to 60 s.", "r²SCAN relaxation, 4 runs (5 steps): from 11 s (10 atoms, 294 k-points, spin-polarised) to 20 s (10 atoms, 576 k-points) on 16 vCPUs (Intel Xeon), summing to 54 s.", "r²SCAN single point with band energies, 2 runs (20 atoms, 288 k-points, spin-polarised): 27 s (bands at 24 k-points) and 54 s (bands at 66 k-points) on 16 vCPUs (Intel Xeon).", "Together these used 65 vCPU-minutes."]}}